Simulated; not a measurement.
{"fragment": "Al(C2H5)3I", "formula": "AlC6H15I", "face": "Al₃Ta(110)", "about": "Part of a network of reactions for the thermal atomic layer deposition of Al3Ta on itself. The slab was cut from the crystal at rev-vdW-DF2's lattice (a = 3.846, c = 8.550 Å), and is 8.1 Å thick, with its lowest 57% of atoms held and Al outermost. In rev-vdW-DF2 it had the lowest surface energy of 23 endings of 9 low-index faces that aren't polar, each in its smallest cell, at chemical potentials midway between those of the film's equilibria with its two neighbouring solids. In rev-vdW-DF2's tests of this slab with Cl, CO and an adatom, a finer k-mesh than the energies' moved an energy of adsorption by up to 0.01 eV (0.7%), a wider cell (where the site was the same) by 0.01 eV (0.6%), and more held layers by 0.04 eV (2.3%), where the percentages are of those energies' mean size.", "method": "Plane-wave PAW DFT. rev-vdW-DF2 made the structures and vibrations, from starts that learned potentials proposed, and r²SCAN+rVV10, optB88-vdW and RPBE are single points on those structures. optB88-vdW is close kin to rev-vdW-DF2, so their agreement shows little, and RPBE has no dispersion, so it binds large fragments too weakly. A star marks what is adsorbed. Each fragment is alone in its cell on a clean face, where a film that grows is crowded and rough. Energies are electronic, with no zero-point energy unless they say so. The slab is Al66Ta18, with its lowest 48 atoms held, in a cell of 1.40 nm² by 27.5 Å, with a dipole correction. Its k-mesh is 2×2 shifted for structures and 3×3 for energies, which are extrapolated from a Gaussian smearing of 0.2 eV. Each energy had a search for lower electronic states. rev-vdW-DF2's also tested for a magnet, and the other methods have spin only where it found one. Free molecules and solids were relaxed in rev-vdW-DF2 too, in cells and meshes of their own, and each method has one cutoff for them and the slab. Atoms count as bonded within 1.22 times the sum of their covalent radii plus 0.1 Å, and hollows of different stacking aren't told apart. Wavenumbers are with the slab held still, so by the reduced mass the stretch of a bond to one of its atoms is too low, by up to about half where that atom is much the lighter.", "search": "The learned potential PET-MAD relaxed 112 starts, which were made by docking it at random sites. It then tried 96 changes to the lowest. Another learned potential relaxed 144 more starts. DFT relaxed 5 of the proposed structures.", "known_errors": ["Against 9 binding energies of H, O and small molecules on Ru, Rh and Ir, derived from measurements, the mean absolute error was 0.33 eV (29% of the mean size) in rev-vdW-DF2, 0.49 (43%) in r²SCAN+rVV10, 0.33 (29%) in optB88-vdW and 0.29 (25%) in RPBE. In rev-vdW-DF2, all of them were too strong. RPBE's error is mostly that of NH₃ and two alkanes, which it binds too weakly or not at all. In rev-vdW-DF2, 7 differences between them of over 0.2 eV (0.61 on average) were 25% off, and 100% had the right sign. So rev-vdW-DF2 missed our pass mark (0.2 eV and 25%, with differences under 50% off and 85% right in sign). Trends between faces are barely tested. No measured case had a halogen, a precursor or a large ligand, or was on Mo or a compound.", "In all 26 whole reactions that were checked against tabulated enthalpies (of metal halides, carbonyls and RuO₄), all four methods put the way from the gaseous precursor to the film too far uphill, by a mean 1.6 to 1.9 eV a molecule (47% to 57% of the mean size). Their spread doesn't show this error, and how it's shared among the steps is unknown.", "A random 75 early fragments were searched again, about three times as hard and from another seed. In rev-vdW-DF2 that found a state over 0.1 eV lower (3% of a mean formation energy) in 6 of them, by at most 0.8 eV. The larger ones among them had had about 50 to 65 starts on PET-MAD, where later ones have 112."], "first_starts_that_became_something_else_on_PET-MAD": {"Al(C2H5)3* + I*": 17, "Al(C2H5)2I* + C2H5*": 15, "Al(C2H5)2* + C2H5* + I*": 13, "Al(C2H5)I* + 2 C2H5*": 1}, "formation_energy_eV": {"reaction": "Al(solid) + 6 CH4(g) + HI(g) → Al(C2H5)3I* + 5 H2(g)", "rev-vdW-DF2": 1.67, "r²SCAN+rVV10": 2.06, "optB88-vdW": 1.27, "RPBE": 3.55, "range": "2.28 eV, 107% of their mean size (0.79 eV without RPBE)", "signs": "agree"}, "in_rev-vdW-DF2": {"bonded": "I to 1 Al", "bonds_to_the_slab_Å": {"I23–Al(s)": [2.75]}, "own_bonds_Å": {"Al1–C2": 1.98, "C2–C5": 1.54, "Al1–C9": 2.03, "C9–C12": 1.52, "Al1–C16": 1.99, "C16–C19": 1.53, "Al1–I23": 2.85}, "bader_charge_e": -0.84, "bader_charges_e": {"Al1": 2.22, "C2": -0.65, "C5": 0.04, "C9": -0.63, "C12": 0.02, "C16": -0.65, "C19": 0.03, "I23": -0.72}, "work_function_eV": {"clean": 4.01, "with_it": 4.5}, "largest_move_of_a_slab_atom_Å": 0.16, "structure_Å": "Al1 0.00 0.00 3.85; C2 0.51 -0.15 5.76; H3 1.61 -0.28 5.82; H4 0.31 0.83 6.23; C5 -0.19 -1.26 6.56; H6 0.14 -1.29 7.61; H7 -0.01 -2.25 6.13; H8 -1.29 -1.11 6.57; C9 1.12 1.28 2.74; H10 0.50 2.18 2.55; H11 1.17 0.66 1.81; C12 2.51 1.62 3.26; H13 2.45 2.12 4.24; H14 3.08 2.30 2.60; H15 3.11 0.71 3.39; C16 -1.90 -0.07 3.24; H17 -1.89 0.12 2.15; H18 -2.40 0.81 3.68; C19 -2.72 -1.33 3.53; H20 -2.26 -2.23 3.08; H21 -2.80 -1.53 4.61; H22 -3.75 -1.27 3.13; I23 1.12 -2.45 2.89; Al(s) 0.94 -2.36 0.15"}, "run_times": ["a search for a fragment's poses with the learned potential PET-MAD (107 atoms): 963 s on 16 vCPUs (Intel Xeon).", "relaxations with a learned potential, and not DFT (107 atoms): 46 s on one shared H100.", "rev-vdW-DF2 relaxation of a slab, 6 runs (84 to 107 atoms): 35 to 456 s each on 16 vCPUs (AMD EPYC).", "rev-vdW-DF2 single point on a slab, with a search for lower electronic states, 3 runs (84 to 107 atoms): 17 to 741 s each on 16 vCPUs (AMD EPYC, Intel Xeon).", "r²SCAN+rVV10 single point on a slab, with a search for lower electronic states, 2 runs (84 to 107 atoms): 101 to 333 s each on 16 vCPUs (AMD EPYC, Intel Xeon).", "optB88-vdW single point on a slab, with a search for lower electronic states, 2 runs (84 to 107 atoms): 38 to 65 s each on 16 vCPUs (AMD EPYC).", "RPBE single point on a slab, with a search for lower electronic states, 2 runs (84 to 107 atoms): 43 to 55 s each on 16 vCPUs (AMD EPYC).", "rev-vdW-DF2 force constants of an adsorbate by finite differences in the DFT code, 4 runs (107 atoms): 598 to 1,686 s each on 16 vCPUs (AMD EPYC, Intel Xeon)."]}